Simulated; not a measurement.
{"title": "H₂O breaking the Si–O back bond of (*O)₂SiF₂, with a second H₂O as the proton's relay, on amorphous SiO₂ with 4.1 OH per nm² (after 1 HF), at site 1", "sort": "cleavage of a back bond", "process": "chemical etching, by neutral molecules or atoms in a vacuum, with no ions, light or solvent", "equation": "(*O)₂SiF₂ + H₂O(g) + H₂O(g) → (*O)SiF₂(OH) + *OH + H₂O(g)", "notation": "A star marks an atom that is bound to the rest of the solid, a dot a dangling bond, and (g) one molecule or atom in the gas.", "surface": "amorphous SiO₂ with 4.1 OH per nm². On the reacting Si atom, F took the place of OH. The surface had already been through (*O)₃SiF + HF(g) → (*O)₂SiF₂ + *OH. Each earlier step gave the lowest such product that a search found, whatever its barrier. The values are those of this slab's site 1 alone, and a glass's other sites can differ widely, even with the same formula.", "molecules": ["H₂O, water"], "series": [{"series": "A molecule breaks one of a surface atom's bonds (the proton's relay: H₂O; the surface: amorphous SiO₂ with 4.1 OH per nm²; the site: 1; the bond: to *O (a back bond); the atom's end groups: F₂; the atom's bonds to the solid: 2; the earlier steps: 1 × HF)", "what_changes": "the etchant", "here": "H₂O"}, {"series": "A molecule breaks one of a surface atom's bonds (the etchant: H₂O; the surface: amorphous SiO₂ with 4.1 OH per nm²; the site: 1; the bond: to *O (a back bond); the atom's end groups: F₂; the atom's bonds to the solid: 2; the earlier steps: 1 × HF)", "what_changes": "the proton's relay", "here": "H₂O"}, {"series": "A molecule breaks one of a surface atom's bonds (the etchant: H₂O; the proton's relay: H₂O; the atom's end groups: F₂; the atom's bonds to the solid: 2; the earlier steps: 1 × HF; the kind of bond: one to the solid)", "what_changes": "the surface and its site", "here": "amorphous SiO₂ with 4.1 OH per nm²; site 1; (*O)₂SiF₂; bond to *O (a back bond)"}, {"series": "A molecule breaks one of a surface atom's bonds (the etchant: H₂O; the proton's relay: H₂O; the surface: amorphous SiO₂ with 4.1 OH per nm²; the site: 1; the atom's end groups at first: F; the kind of bond: one to the solid; the earlier steps' gas: HF)", "what_changes": "the number of earlier steps on that atom", "here": "1, (*O)₂SiF₂, bond to *O (a back bond)"}], "method": {"slab": "The slab was cut from a glass that the learned potential PET-MAD-S 1.6 quenched from the melt, and that r²SCAN+rVV10 relaxed to zero stress. Its lower part is held, and the cut bonds there are capped with H or OH. That potential chose which silanols to condense, and annealed the top, and r²SCAN+rVV10 then chose among several forms. For this record DFT relaxed all but the 34 held atoms of the slab's 102 (Si₂₉H₁₂O₅₉F₂), in a periodic cell of 12.05 by 12.04 Å at 91° (1.45 nm²) that is 25 Å high. The cell's sides and the held atoms' places were set beforehand, with our DFT code, another plane-wave PAW code.", "dft": "Plane-wave PAW DFT in VASP 6.6.1, with a cutoff of 500 eV, the Γ point alone, Gaussian smearing of 0.01 eV and a dipole correction. Each gas is one molecule in a box, at the same cutoff. The PAW datasets are VASP's F_GW_new, H_GW, O_GW_new and Si, whose projectors are applied in real space on slabs. Structures were converged on r²SCAN+rVV10's own forces, to 0.03 eV/Å unless a doubt says otherwise, by our optimiser, in which a learned potential only chooses the next point. Each energy is then a single point from a fresh start, with its total moment held at a whole number. Where a closed shell on a slab had orbitals that polarise easily, or a narrow gap, a start with opposed moments was tried too, and a triplet if that won, if the gap was narrow or, in r²SCAN+rVV10, if one atom had filled and empty levels close together. A molecule with a small gap was tried at other total moments. Other methods began from r²SCAN+rVV10's moments, and on a slab kept an open shell's total. The lowest state is given, and that search can miss a lower one. The values in HSE06-D3(BJ), rev-vdW-DF2 and RPBE are such single points on r²SCAN+rVV10's structures, and not those methods' own minima or saddles. RPBE has no dispersion term, so can put a state that dispersion binds, as it does a large adsorbed molecule, far too high. Short launches in RPBE start each run, seed its spins, and print the charges of r²SCAN+rVV10's orbitals, which they then hold still. Their energies and forces, of which VASP can warn, aren't used. HSE06's exact exchange is on VASP's coarser grid (PRECFOCK = Fast), which by an estimate puts about 1% of such cases off by 0.02 to 0.05 eV, or over 10% of a small value.", "search": "Paths were searched with the potential PET-MAD (PET-MAD-S 1.6, learned from r²SCAN without spin), with D3(BJ) added. From 2 choices of reacting atoms it relaxed 179 poses with the bonds half made, tried to climb from 26 of them to saddles, and drove the bonds from 16 other starts, and found 27 paths, repeats included. 5 of the lowest paths were then tried in DFT. The record gives one that runs downhill from the gas if there is one, and otherwise the lowest, preferring those without side reactions. Each saddle has a negative curvature in DFT, and was followed down on both sides. A lower path, or another reaction altogether, may exist. Any barrier between the gas and the path's start wasn't searched for in DFT. Beside those counts, a second search from 40 new starts, with another learned potential, offered DFT two further paths. The lowest product was also sought by a second search, from new starts. Adsorbed forms were then sought again, by 236 relaxations on PET-MAD, this time also keeping those in which a proton passes to a base. DFT relaxed 1 of the new forms, which gave the adsorbed complex.", "clusters": "A value “on a cluster” is the slab's in HSE06-D3(BJ), plus the named method's less HSE06-D3(BJ)'s on H8F2O4Si2, which is cut from each structure around the reacting atoms, with H on its 4 cut bonds. A gas is its own cluster. Those runs are PySCF's, all-electron and scalar-relativistic (X2C), with density fitting and no counterpoise correction. The functionals are in x2c-TZVPPall with added diffuse functions, and the VV10 and rVV10 terms are evaluated on densities that were converged without them. CCSD(T) is on restricted Hartree–Fock orbitals in x2c-TZVPPall, with a frozen core, and without the empty natural orbitals that MP2 and HSE06 hardly fill. MP2 adds those orbitals and the step to x2c-QZVPPall with diffuse functions, without extrapolating. Whatever the cluster leaves out, such as most of a molecule's binding by dispersion, stays the hybrid's. As a test of the cut, the change from r²SCAN+rVV10 to HSE06-D3(BJ) in the barrier differs by 0.08 eV between cluster and slab, or 9% of that value. In six steps of deposition, ωB97M-V's values on a cluster lay a mean 0.07 eV (6%) from its values on the whole slab in our DFT code, mostly binding more, and 0.19 eV (25%) for one adsorption.", "zero_point_terms": "They are harmonic, from the vibrations of 12 atoms at and around the reacting bonds, with all the others held. DFT's are from central differences of 0.03 Å, which soften the turning of an X–H, so that a free H₂'s or HF's reads up to about 200i cm⁻¹. "}, "known_errors": ["Where 17 saddles from the same search were set against experiments, mostly for small molecules on silicon and metals, r²SCAN+rVV10's energy from the gas was off by 0.38 eV on average (70% of their mean size), and too low in 16. Against seven measured activation energies of eliminations from silanes, halodisilanes and germanes in the gas, r²SCAN+rVV10 with zero-point terms was off by 0.18 eV on average (8%), and missed our mark on the changes between like reactions (0.28 eV off, or about 100% of their mean size). On those molecules ωB97M-V (7%) and CCSD(T) (5%) met our marks. The highest step of one atom's removal didn't predict the measured activation energies of eight whole etches of Si and SiO₂, and missed our mark. Three of those, all by halogens or their atoms, had a stage for which no path to a stable product was found, and the other five were off by 0.8 eV on average (about 80%). These checks, and any counts of repeated searches, are from calculations in our DFT code, another code. The quickest 26 of 28 steps that were searched afresh in both codes had the same sort of outcome, though in one a search found only a part of the path. Their r²SCAN+rVV10 barriers and other energies differed by a mean 0.018 eV (under 2%), and by at most 0.05 eV but for two reaction energies (0.13 and 0.28 eV), whose searches probably found different products. The other 2 weren't compared.", "In a random 44 steps with a whole barrier, a harder search from another seed moved that by a mean 0.04 eV (3%), and lowered no highest saddle by over 0.05 eV, but in two it found only a barrier 0.3 or 0.5 eV (5 or 48%) higher. Of eight with a partial or stray path, it lowered one by 1.05 eV (75% of those barriers' mean). Of 11 with no barrier, it gave a saddle in one. ", "Energies are electronic ones, extrapolated to no smearing, with no zero-point, thermal or entropy terms and no spin–orbit coupling. They hold for this slab and coverage, and the slab's size wasn't varied for this case.", "A lower adsorbed form may still lie nearby. ", "A surface that earlier steps prepared may not be in its lowest form. "], "doubts": ["This is one patch of 1.5 nm² of one glass, whose sites differ from each other and from other patches'. It has strained small rings, and hollows about 5 Å deep.", "Some of these results are doubtful; see the notes after them."], "reacting_bonds": {"mechanism_searched": "The reacting Si atom gains OH, and the O atom from which it parts gains H. The proton goes by way of a second H₂O, which takes it and gives up one of its own.", "site_and_mechanism": "by a relay", "bonds_to_form": ["Si74–O103", "O106–H104", "O77–H107"], "bonds_to_break": ["O103–H104", "O106–H107", "Si74–O77"]}, "outcome": "One saddle was found on the path. The step's largest rise is from the adsorbed complex to the products apart.", "values": [{"quantity": "barrier", "definition": "The energy of the saddle less that of the adsorbed complex. The path itself starts 0.46 eV above the latter, and no barrier between those two was calculated.", "eV": {"r²SCAN+rVV10": 0.9, "CCSD(T) on a cluster": 1.2, "HSE06-D3(BJ)": 1.0, "rev-vdW-DF2": 0.91, "RPBE": 1.15, "ωB97M-V on a cluster": 1.06}, "agreement": "The slab's 3 methods with dispersion span 0.10 eV, or 11% of r²SCAN+rVV10's value.", "zero_point_term_to_add_eV": {"r²SCAN+rVV10": -0.04}}, {"quantity": "saddle's energy from the gas", "definition": "The energy of the saddle less that of the reactants apart. It's negative where the saddle lies below the gas's level.", "eV": {"r²SCAN+rVV10": -0.61, "CCSD(T) on a cluster": -0.21, "HSE06-D3(BJ)": -0.4, "rev-vdW-DF2": -0.51, "RPBE": 0.62, "ωB97M-V on a cluster": -0.34}, "agreement": "The slab's 3 methods with dispersion agree on the sign, and span 0.21 eV, or 34% of r²SCAN+rVV10's value. RPBE, without dispersion, has the opposite sign to r²SCAN+rVV10.", "zero_point_term_to_add_eV": {"r²SCAN+rVV10": 0.15}}, {"quantity": "reverse barrier", "definition": "The energy of the saddle less that of the path's end.", "eV": null, "withheld_because": ["The path's end isn't the equation's product, since Si74–O77 formed again as it relaxed."]}, {"quantity": "largest rise", "definition": "Each method's own largest rise from one state to a later one, between the reactants and the products, among the states that it calculated. In r²SCAN+rVV10 it's from the adsorbed complex to the products apart.", "eV": {"r²SCAN+rVV10": 0.99, "CCSD(T) on a cluster": 1.2, "HSE06-D3(BJ)": 1.0, "rev-vdW-DF2": 0.91, "RPBE": 1.15, "ωB97M-V on a cluster": 1.06}, "agreement": "The slab's 3 methods with dispersion span 0.09 eV, or 9% of r²SCAN+rVV10's value.", "zero_point_term_to_add_eV": {"r²SCAN+rVV10": -0.1}}, {"quantity": "adsorption energy", "definition": "The energy of the adsorbed complex less that of the reactants apart. It's negative where the gas binds, before it reacts. Only places near the reacting sites were searched.", "eV": {"r²SCAN+rVV10": -1.52, "CCSD(T) on a cluster": -1.4, "HSE06-D3(BJ)": -1.41, "rev-vdW-DF2": -1.42, "RPBE": -0.53, "ωB97M-V on a cluster": -1.4}, "agreement": "The slab's 3 methods with dispersion agree on the sign, and span 0.11 eV, or 7% of r²SCAN+rVV10's value. RPBE, without dispersion, has the same sign as r²SCAN+rVV10.", "zero_point_term_to_add_eV": {"r²SCAN+rVV10": 0.19}}, {"quantity": "reaction energy", "definition": "The energy of the products apart less that of the reactants apart. It's negative where the step releases energy. The surface after was relaxed from this path's end, and may not be in its lowest form.", "eV": {"r²SCAN+rVV10": -0.53, "CCSD(T) on a cluster": -0.42, "HSE06-D3(BJ)": -0.48, "rev-vdW-DF2": -0.53, "RPBE": -0.32, "ωB97M-V on a cluster": -0.45}, "agreement": "The slab's 3 methods with dispersion agree on the sign, and span 0.05 eV, or 9% of r²SCAN+rVV10's value. RPBE, without dispersion, has the same sign as r²SCAN+rVV10.", "zero_point_term_to_add_eV": {"r²SCAN+rVV10": 0.1}}, {"quantity": "reaction energy before anything leaves", "definition": "The energy of the path's end less that of the reactants apart.", "eV": null, "withheld_because": ["The path's end isn't the equation's product, since Si74–O77 formed again as it relaxed."]}, {"quantity": "desorption energy of what leaves", "definition": "The energy of the products apart less that of the path's end. It includes the surface's relaxation afterwards, and no barrier to it was searched for.", "eV": null, "withheld_because": ["The path's end isn't the equation's product, since Si74–O77 formed again as it relaxed."]}], "rate_constants": {"about": "log₁₀ of rates in s⁻¹ over one saddle at one site, by harmonic transition-state theory. Each takes its method's energies, and r²SCAN+rVV10's quantum vibrations of the atoms that the zero-point terms cover, with those under 50 cm⁻¹ raised to that. The spread is that of the methods with dispersion. It isn't the whole error, since tunnelling, other paths, anharmonic motion and the other atoms' entropy are left out. None is given where a barrier is too low for the theory, or from a molecule that the method binds by under 3kT. They haven't been checked against measurements, and aren't rates of growth or etching.", "tables": [{"of": "From the adsorbed complex over the saddle. The molecule can desorb instead, so this doesn't rank gases by how readily they react.", "rates": [{"celsius": 25, "log10_per_second": {"r²SCAN+rVV10": -3.0, "CCSD(T) on a cluster": -7.9, "HSE06-D3(BJ)": -4.7, "rev-vdW-DF2": -3.1, "RPBE": -7.1, "ωB97M-V on a cluster": -5.7}, "spread_in_decades": 4.9}, {"celsius": 250, "log10_per_second": {"r²SCAN+rVV10": 2.8, "CCSD(T) on a cluster": 0.0, "HSE06-D3(BJ)": 1.9, "rev-vdW-DF2": 2.7, "RPBE": 0.5, "ωB97M-V on a cluster": 1.3}, "spread_in_decades": 2.8}, {"celsius": 600, "log10_per_second": {"r²SCAN+rVV10": 5.8, "CCSD(T) on a cluster": 4.1, "HSE06-D3(BJ)": 5.3, "rev-vdW-DF2": 5.8, "RPBE": 4.4, "ωB97M-V on a cluster": 4.9}, "spread_in_decades": 1.7}]}]}, "notes": ["A separate search over sites and conformers found no product of this equation alone that lies more than 0.05 eV below this path's."], "states": {"about": "All of these are r²SCAN+rVV10's, unless a key names another method. An atom's number is its place in the cell, and a bonded neighbour is any atom within about 1.3 times the sum of the covalent radii, which at a saddle can be a mere contact. Energies count from the surface before the step, with any arriving gas far away. An imaginary wavenumber is from DFT's curvature along a direction that the optimiser's model gave, so its size is roughly a lower limit. Stiff vibrations are the harmonic ones above 1300 cm⁻¹, of the atoms around the reacting bonds alone. A slab's gap and edges are those of the whole thin slab at its k-points, surface states and underside included, so they aren't the material's own. Where a molecule has no bound empty level, its LUMO is a state of its box. The dipole is the whole cell's, and is positive where its positive end is on top. Bader's charges are from VASP's smooth valence density, in basins that critic2 found, and in tests lay up to 0.23 e from those of our DFT code (about 6% of Si's, and 10% of H's). ", "in_order": [{"state": "the surface before the step", "is": "a minimum", "lengths_Å": {"Si74–O77": 1.61}, "bonded_neighbours_Å": {"Si74": "F100 1.57, F101 1.58, O78 1.60, O77 1.61", "O77": "Si74 1.61, Si69 1.62"}, "bader_charges_e": {"Si74": 3.27, "O77": -1.62}, "gap_eV": {"r²SCAN+rVV10": 6.33, "HSE06-D3(BJ)": 7.42}, "band_edges_from_the_vacuum_eV": {"r²SCAN+rVV10": {"highest_filled": -8.03, "lowest_empty": -1.7}, "HSE06-D3(BJ)": {"highest_filled": -8.96, "lowest_empty": -1.54}}, "dipole_e_Å": -0.29, "angles_deg": {"Si74–O77–Si69": 133}}, {"state": "the first arriving gas", "is": "a molecule of H₂O", "lengths_Å": {"O103–H104": 0.96}, "stiff_vibrations_per_cm": [1629, 3778, 3882], "bonded_neighbours_Å": {"O103": "H104 0.96, H105 0.96", "H104": "O103 0.96"}, "bader_charges_e": {"O103": -1.25, "H104": 0.62}, "homo_lumo_gap_eV": {"r²SCAN+rVV10": 7.19, "HSE06-D3(BJ)": 7.95}}, {"state": "the second arriving gas", "is": "a molecule of H₂O", "lengths_Å": {"O106–H107": 0.96}, "stiff_vibrations_per_cm": [1629, 3778, 3882], "bonded_neighbours_Å": {"O106": "H107 0.96, H108 0.96", "H107": "O106 0.96"}, "bader_charges_e": {"O106": -1.25, "H107": 0.62}, "homo_lumo_gap_eV": {"r²SCAN+rVV10": 7.19, "HSE06-D3(BJ)": 7.95}}, {"state": "the adsorbed complex", "is": "a minimum off the path, the lowest that was found with the gas whole, which may lie at another site", "energy_eV": -1.52, "lengths_Å": {"O106–H104": 5.04, "O103–H104": 0.97, "O106–H107": 0.96, "O103–H102": 1.66, "O106–H93": 1.68}, "stiff_vibrations_per_cm": [1653, 1658, 3579, 3632, 3705, 3807], "bonded_neighbours_Å": {"H93": "O92 0.99", "H102": "O63 0.99", "O103": "H104 0.97, H105 0.97", "H104": "O103 0.97", "O106": "H107 0.96, H108 0.97", "H107": "O106 0.96"}, "bader_charges_e": {"H93": 0.72, "H102": 0.7, "O103": -1.3, "H104": 0.66, "O106": -1.34, "H107": 0.67, "sum over the atoms from the gas": 0.03}, "gap_eV": {"r²SCAN+rVV10": 6.12, "HSE06-D3(BJ)": 7.31}, "dipole_e_Å": -0.86}, {"state": "the path's start", "is": "a minimum", "energy_eV": -1.06, "lengths_Å": {"Si74–O103": 1.89, "O106–H104": 1.6, "O77–H107": 2.97, "O103–H104": 1.01, "O106–H107": 0.96, "Si74–O77": 1.65}}, {"state": "the saddle", "is": "a saddle", "energy_eV": -0.61, "lengths_Å": {"Si74–O103": 1.67, "O106–H104": 1.03, "O77–H107": 1.3, "O103–H104": 1.54, "O106–H107": 1.14, "Si74–O77": 1.86}, "angles_deg": {"H104–O103–Si74": 123, "O77–Si74–O103": 85, "O103–H104–O106": 146, "H107–O106–H104": 87, "O106–H107–O77": 162, "Si74–O77–H107": 114}, "imaginary_wavenumber_per_cm": 329, "stiff_vibrations_per_cm": [1525, 1658, 1871, 2820, 3458, 3607], "bonded_neighbours_Å": {"Si74": "F100 1.59, F101 1.67, O103 1.67, O78 1.67, O77 1.86", "O77": "Si69 1.62, Si74 1.86", "O103": "H105 0.97, Si74 1.67", "H104": "O106 1.03", "O106": "H108 0.98, H104 1.03, H107 1.14", "H107": "O106 1.14"}, "bader_charges_e": {"Si74": 3.28, "O77": -1.55, "O103": -1.46, "H104": 0.68, "O106": -1.27, "H107": 0.66}, "gap_eV": {"r²SCAN+rVV10": 6.13, "HSE06-D3(BJ)": 7.27}, "dipole_e_Å": -0.76}, {"state": "the path's end", "is": "a minimum", "lengths_Å": {"Si74–O103": 1.62, "O106–H104": 0.96, "O77–H107": 1.02, "O103–H104": 3.28, "O106–H107": 1.55, "Si74–O77": 2.04}, "stiff_vibrations_per_cm": [1312, 1639, 2747, 3453, 3545, 3828], "bonded_neighbours_Å": {"Si74": "F100 1.58, F101 1.65, O103 1.62, O78 1.66, O77 2.04", "O77": "H107 1.02, Si69 1.63, Si74 2.04", "O103": "H105 0.97, Si74 1.62", "H104": "O106 0.96", "O106": "H104 0.96, H108 0.98", "H107": "O77 1.02"}, "bader_charges_e": {"Si74": 3.27, "O77": -1.53, "O103": -1.5, "H104": 0.64, "O106": -1.3, "H107": 0.7}, "gap_eV": {"r²SCAN+rVV10": 6.19, "HSE06-D3(BJ)": 7.31}, "dipole_e_Å": -0.62}, {"state": "the surface after the step", "is": "a minimum", "lengths_Å": {"Si74–O103": 1.61, "O77–H107": 0.98, "Si74–O77": 3.51}, "stiff_vibrations_per_cm": [3338, 3401], "bonded_neighbours_Å": {"Si74": "F100 1.57, F101 1.57, O103 1.61, O78 1.62", "O77": "H107 0.98, Si69 1.63", "O103": "H105 0.99, Si74 1.61", "H107": "O77 0.98"}, "bader_charges_e": {"Si74": 3.26, "O77": -1.51, "O103": -1.5, "H107": 0.71}, "gap_eV": {"r²SCAN+rVV10": 6.44, "HSE06-D3(BJ)": 7.57}, "band_edges_from_the_vacuum_eV": {"r²SCAN+rVV10": {"highest_filled": -8.31, "lowest_empty": -1.86}, "HSE06-D3(BJ)": {"highest_filled": -9.26, "lowest_empty": -1.69}}, "dipole_e_Å": -0.43}, {"state": "the leaving gas", "is": "a molecule of H₂O", "lengths_Å": {"O106–H104": 0.96}, "stiff_vibrations_per_cm": [1629, 3777, 3880], "bonded_neighbours_Å": {"H104": "O106 0.96", "O106": "H108 0.96, H104 0.96"}, "bader_charges_e": {"H104": 0.62, "O106": -1.25}, "homo_lumo_gap_eV": {"r²SCAN+rVV10": 7.2, "HSE06-D3(BJ)": 7.96}}]}, "structures": {"about": "Positions in Å of the reacting groups and the atoms that hold them, with the vacuum along +z. The minima and saddles are r²SCAN+rVV10's. The slab is periodic in its plane, so two bonded atoms may be printed a cell apart.", "the path's start": "Si69 6.32 -0.90 14.41; Si74 7.94 1.19 15.88; O77 6.72 0.55 14.97; O78 9.10 0.07 15.31; F100 7.91 0.74 17.40; F101 9.00 2.43 15.66; O103 6.72 2.58 16.23; H104 5.84 2.53 15.72; H105 7.06 3.49 16.12; O106 4.58 2.72 14.76; H107 4.10 1.90 14.56; H108 5.10 2.92 13.96", "the saddle": "Si69 6.31 -0.97 14.45; Si74 8.00 1.11 16.11; O77 6.59 0.49 15.08; O78 8.97 0.19 15.10; F100 7.57 0.24 17.37; F101 9.35 1.84 16.79; O103 7.23 2.58 16.01; H104 5.80 2.73 15.48; H105 7.76 3.39 16.09; O106 5.08 2.36 14.85; H107 5.65 1.38 14.86; H108 5.36 2.79 14.01", "the path's end": "Si69 6.33 -1.02 14.42; Si74 8.21 1.23 16.13; O77 6.65 0.43 15.09; O78 9.09 0.14 15.23; F100 7.62 0.51 17.41; F101 9.52 1.95 16.82; O103 7.47 2.56 15.59; H104 4.26 2.42 14.88; H105 7.89 3.43 15.71; O106 4.86 2.05 14.23; H107 5.95 1.14 14.86; H108 5.44 2.78 13.92"}, "notes_on_the_results": {"doubts": ["The path's start lies 0.46 eV above the adsorbed complex. No path up to it was converged, so a higher saddle may lie there."]}, "run_times": ["search for the lowest product with the learned potential PET-MAD and D3(BJ), 3 runs (102 to 108 atoms): 700 to 827 s each on 16 vCPUs (AMD EPYC).", "relaxations with the learned potential PET-MAD and D3(BJ) (102 atoms): 377 s on 8 vCPUs (AMD EPYC).", "search for the step's paths with the learned potential PET-MAD and D3(BJ) (108 atoms): 7,680 s on 16 vCPUs (AMD EPYC).", "starts for a second search with the learned potential PET-MAD and D3(BJ) (108 atoms): 498 s on 8 vCPUs (AMD EPYC).", "searches for saddles and their ends with a learned potential, and not DFT (108 atoms): 218 s on one shared H100.", "single points on a second search's paths with the learned potential PET-MAD and D3(BJ) (108 atoms): 237 s on 4 vCPUs (AMD EPYC).", "first guesses at the step's saddles with the learned potential PET-MAD and D3(BJ) (105 atoms): 515 s on 16 vCPUs (AMD EPYC).", "relaxations with a learned potential, and not DFT (105 atoms): 75 s on one shared H100.", "checks of the proposed structures with the learned potential PET-MAD and D3(BJ) (105 atoms): 47 s on 8 vCPUs (AMD EPYC).", "search for adsorbed complexes with the learned potential PET-MAD and D3(BJ), 2 runs (108 atoms): 979 to 1,245 s each on 16 vCPUs (AMD EPYC).", "single points of a molecule or a capped cluster in HSE06-D3(BJ), ωB97M-V, r²SCAN+rVV10, in a triple-zeta basis, in PySCF, 7 runs (3 to 16 atoms): 11 to 131 s each on 8 vCPUs (AMD EPYC, Intel Xeon).", "CCSD(T) of a molecule or a capped cluster in a triple-zeta basis, with MP2 in a quadruple-zeta one, in PySCF, 3 runs (3 to 10 atoms): 6 to 88 s each on 8 vCPUs (AMD EPYC, Intel Xeon).", "CCSD(T) of a molecule or a capped cluster in a triple-zeta basis, with MP2 in a quadruple-zeta one, in PySCF, 4 runs (13 to 16 atoms): 209 to 618 s each on 16 vCPUs (AMD EPYC, Intel Xeon)."]}